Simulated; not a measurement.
{"formula": "Ba2Ho(BO3)2Cl", "space_group": "P2_1/m", "property": "effective masses", "method": {"name": "r²SCAN without spin–orbit coupling or phonons, as the bare bands' conductivity masses, averaged over each edge's carriers at 300 K", "program": "Our DFT code and BoltzTraP2 26.3.1"}, "notes": ["A carrier's mass is the harmonic mean over directions.", "The distance to the next band is the least at one k-point, among the states within 0.1 eV of the edge.", "Real 4f levels, which are left out, can lie within the gap, and then take the place of a band edge.", "Coordinates of k are in the reciprocal axes of the conventional cell.", "The remaining notes are on the crystal's structure and ground state.", "Ho is calculated as trivalent, with its 4f electrons held in the core, so their moment and levels are left out. Its PAW file is pslibrary's, regenerated with an added f projector that was set by agreement with VASP.", "The gap in r²SCAN is usually too narrow, but the 4f levels that are left out, above all Pr's and Tb's, can really lie inside a wide gap, and make the real one narrower still."], "caution": "Some of these results are doubtful; see the notes after them.", "structure": {"cell": {"a": 6.412, "b": 5.297, "c": 11.283, "beta": 96.17}, "sites": [["Ba", "2e", 0.0915, 0.25, 0.205], ["Ba", "2e", 0.3433, 0.25, 0.5757], ["Ho", "2e", 0.3484, 0.25, 0.9138], ["B", "2e", 0.6232, 0.25, 0.2733], ["B", "2e", 0.7898, 0.25, 0.9278], ["O", "2e", 0.4761, 0.25, 0.3531], ["O", "2e", 0.9938, 0.25, 0.9075], ["O", "4f", 0.2921, 0.5272, 0.764], ["O", "4f", 0.3255, 0.5303, 0.0649], ["Cl", "2e", 0.8513, 0.25, 0.5869]], "relaxed_in": "r²SCAN", "starting_structure": "a measured one from the Crystallography Open Database"}, "values": {"electron_mass_mₑ": 1.0, "electron_masses_by_direction_mₑ": {"at 2° from c": 0.77, "at 2° from the normal to the bc plane": 1.2, "along b": 1.4}, "electron_density_of_states_mass_mₑ": 1.3, "effective_density_of_conduction_states_at_300_K_per_cm3": 3.9e+19, "conduction_bottom_at": "Γ", "distance_to_the_next_conduction_band_eV": 0.02, "hole_mass_mₑ": 3.4, "hole_masses_by_direction_mₑ": {"along b": 2.1, "at 22° from [10−1]": 3.0, "at 9° from [101]": 14}, "hole_density_of_states_mass_mₑ": 3.7, "effective_density_of_valence_states_at_300_K_per_cm3": 1.8e+20, "valence_top_at": "zone-boundary point k = (0.5, 0, 0)", "distance_to_the_next_valence_band_eV": 0.03}, "ground_state": {"method": "r²SCAN", "program": "our DFT code", "energy_above_hull_meV_per_atom": 0, "magnetic_order_without_4f_moments": "none"}, "notes_on_the_results": {"on_the_method": {"known_error": "We have no test on bands as narrow as its holes', whose masses depend strongly on the functional, and whose real carriers often hop as small polarons."}}, "run_times": {"this_property": ["Our DFT code, r²SCAN single point with band energies, 5 runs (24 atoms, 24 k-points): from 11 s (bands at 46 k-points) to 62 s (bands at 320 k-points) on 16 vCPUs (AMD EPYC), summing to 3.0 min.", "BoltzTraP2, band interpolation and Boltzmann transport (24 atoms, 5 bands, 511 irreducible k-points): 5 s on 4 vCPUs (AMD EPYC).", "Together these used 48 vCPU-minutes."]}}